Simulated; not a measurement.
{"formula": "K2S2O5", "space_group": "P2_1/m", "property": "refractive index and optical absorption", "method": {"name": "r²SCAN by independent particles, moved to HSE06's gap, without excitons, local fields, phonons or spin–orbit coupling", "program": "dft", "known_error": "In our tests on 54 crystals with direct gaps over 1.2 eV, it missed the refractive index measured below the gap by 3% on average, while Abbe numbers were about a quarter too high, and absorption near the edge was often only half the measured."}, "notes": ["Local fields, which are strong in a molecule or a molecular ion, would lower the index most along its bonds, and can halve the birefringence.", "The remaining notes are on the crystal's structure and ground state.", "The gap in r²SCAN is typically 20 to 30% too narrow, by our tests."], "caution": "The crystal's structure or ground state is in some doubt; see the notes after the results.", "structure": {"cell": {"a": 6.989, "b": 6.154, "c": 7.522, "beta": 102.31}, "sites": [["K", "2e", 0.143, 0.25, 0.1706], ["K", "2e", 0.7144, 0.25, 0.4305], ["S", "2e", 0.1986, 0.25, 0.7384], ["S", "2e", 0.5292, 0.25, 0.8245], ["O", "2e", 0.1471, 0.25, 0.538], ["O", "4f", 0.1334, 0.0512, 0.8176], ["O", "4f", 0.4264, 0.5505, 0.2736]], "relaxed_in": "r²SCAN", "starting_structure": "a measured one from the Crystallography Open Database"}, "values": {"refractive_index_at_long_wavelengths": 1.63, "electronic_permittivity": 2.66, "refractive_index_at_589_nm": 1.66, "refractive_index_at_589_nm_by_polarisation": {"nearly perpendicular to the ab plane": 1.57, "along b": 1.64, "at 5° from a": 1.75}, "birefringence_at_long_wavelengths": 0.143, "birefringence_at_589_nm": 0.176, "abbe_number": 32, "onset_of_direct_absorption_at_1_per_μm_eV": 4.8, "onset_above_band_gap_eV": 0.05, "onset_of_direct_absorption_at_10_per_μm_eV": 4.88, "direct_absorption_at_589_nm_per_μm": 0, "efficiency_of_an_ideal_solar_cell_0.5_μm_thick_by_direct_absorption_percent": 0.0}, "ground_state": {"method": "r²SCAN", "program": "dft", "energy_above_hull_meV_per_atom": 104, "magnetic_order": "none"}, "notes_on_the_results": {"notes": ["Every transition is moved up by 0.97 eV, which makes the least direct gap 4.80 eV, as in HSE06. The band gap in HSE06 is 4.75 eV, and without phonons nothing is absorbed between the two.", "The transition across r²SCAN's least direct gap, at Γ, is weak: its Kane energy 2|p|²/m is 0.96 eV, as a mean over polarisations. No transition at that point up to 3.0 eV higher has a mean Kane energy of 1 eV. But absorption is strong just above that gap, so the transition across the least direct gap doesn't describe the edge.", "Some polarisation reaches 1 per μm at 4.80 eV, and each has done so by 5.22 eV. But they don't all reach it at once until 6.43 eV.", "Up to 12 eV, the mean ε₂, smoothed, has 6 peaks, of which the lowest in energy and the most prominent are 4.1 at 5.2 eV, 3.3 at 8.7 eV, 2.8 at 9.4 eV and 2.1 at 10.8 eV.", "The onsets share the error of HSE06's gap. In our tests on crystals other than halides to which it gave 4 to 6 eV, HSE06 missed 14 measured band gaps by 0.4 eV on average, nearly always too narrow, and 28 edges of absorption by as much, either way.", "The remaining notes are on the crystal's structure and ground state.", "Learned potentials relaxed some other structures of this formula and put them higher, and DFT didn't calculate them, so one may still be lower."]}, "run_times": {"this_property": ["HSE06 single point with band energies (18 atoms, 3×3×3 k-mesh, bands at 7 k-points): 20 s on 16 vCPUs (AMD EPYC).", "r²SCAN single point with independent-particle optics, 2 runs (18 atoms, 54 k-points): 19 s (1 k-point for the optics, 35 empty bands) and 6.4 min (64 empty bands) on 4 vCPUs (AMD EPYC).", "Together these used 32 vCPU-minutes."]}}